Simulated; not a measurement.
{"formula": "HfTiSi2", "space_group": "P2_1/m", "property": "optical response and colour of a metal", "method": {"name": "r²SCAN", "program": "dft", "known_error": "In our tests on 21 metals, its reflectance near 633 nm missed the measured one by 4 percentage points in the median, but by 19 to 28 in copper, TiN and AuAl₂, and in an earlier test by 38 in VN."}, "notes": ["The spectrum is that of independent particles, without local fields or spin–orbit coupling. The free electrons' damping isn't calculated, but taken as 0.1 eV. The transitions between bands are smeared by 0.1 eV, and their lifetimes, which would smooth peaks and dips, are left out.", "A reflectance is a flat surface's at normal incidence, and the colour is that of its mirror reflection in daylight. They and ε are means over polarisations. The film is free-standing and has that mean ε, and the sunlight is AM1.5G. The sphere is far smaller than the wavelength, and a value for a range is a mean over photon energy.", "The lowest plasmon is taken as the first energy at which ε₁ rises through zero with an ε₂ under 2, or under 5 if that zero is sharp. The strongest peak of energy loss can lie far higher. Over 8 eV ε₁ often grazes zero, so the plasmon can be many eV wide, and another zero could have counted. Its energy hasn't been tested against measurement."], "values": {"unscreened_plasma_energy_of_free_electrons_eV": 2.66, "least_unscreened_plasma_energy_over_polarisations_eV": 2.59, "polarisation_of_plasmon_and_onset": "none, as they are those of the mean ε", "lowest_plasmon_eV": 18.78, "interband_onset_eV": null, "reflectance_percent": {"450 nm": 45, "550 nm": 47, "633 nm": 50, "650 nm": 51}, "permittivity_at_633_nm": {"ε1": 1.5, "ε2": 18}, "interband_ε2": {"0.5 eV": 69, "0.75 eV": 47, "1 eV": 40, "1.25 eV": 32, "1.5 eV": 25, "2 eV": 17, "3 eV": 14, "5 eV": 13}, "colour_CIELAB": {"L*": 75, "a*": 1, "b*": 3, "C*": 3}, "sunlight_absorbed_by_an_opaque_piece_percent": 46, "daylight_through_a_10_nm_film_percent": 27, "width_of_hyperbolic_range_eV": 0.0, "absorption_of_a_small_sphere_in_water_um2_per_um3": {"400 to 700 nm": 14, "700 to 1350 nm": 5.1}, "mean_interband_ε2_from_800_to_2500_nm": 41}, "structure": {"cell": {"a": 5.121, "b": 3.698, "c": 6.719, "beta": 90.94}, "sites": [["Hf", "2e", 0.1286, 0.25, 0.1772], ["Ti", "2e", 0.3736, 0.25, 0.6763], ["Si", "2e", 0.637, 0.25, 0.0493], ["Si", "2e", 0.8515, 0.25, 0.5365]], "relaxed_in": "r²SCAN", "starting_structure": "a calculated one from the Open Quantum Materials Database"}, "ground_state": {"method": "r²SCAN", "program": "dft", "energy_above_hull_meV_per_atom": 23, "magnetic_order": "none"}, "notes_on_the_results": {"notes": ["The free electrons' plasma energy is 2.66 eV (2.7 along b, 2.6 at 17° from c and 2.6 at 18° from a). The mean ε₁ first rises through zero at 0.33 eV, but with an ε₂ of 96 that is too damped to count as a plasmon. The lowest zero that is sharp, or has little loss, is the plasmon at 18.78 eV.", "The mean ε₂ of the transitions between bands is already over 1 at 0.3 eV, the lowest energy that is looked at, so no onset is given. A clear window, in which it stays under 1 just above the plasmon, is looked for only where the plasmon lies under 5 eV.", "At 633 nm, depending on the polarisation, the reflectance runs from 49 to 52%, a contrast of 3 points.", "The absorption of a small sphere of it in water has no strong, clear peak between 0.5 and 5 eV, but rises to 35 μm² per μm³ by 5 eV. The sphere's plasmon needs ε₁ near −3.5 and a small ε₂.", "From 5.06 eV to 6.16 eV, ε₁ is negative for one polarisation and positive for another, and that is the widest of several such stretches. But to count as hyperbolic it has to be larger in size than ε₂ in both, and no such range is 0.05 eV wide. Within that stretch it comes nearest at 5.36 eV, where ε is −0.97 + 12i along b and 2.5 + 13i at 40° from c.", "The remaining notes are on the crystal's structure and ground state.", "Another structure of this formula, one from OQMD in space group Pmn2_1, lies 12 meV per atom below the crystal."]}, "run_times": {"this_property": ["r²SCAN single point with independent-particle optics (8 atoms, 480 k-points, 240-point k-mesh for the optics, 107 bands, k·p interpolation between the k-points): 2.3 min on 4 vCPUs (Intel Xeon)."]}}